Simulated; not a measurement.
{"formula": "Pb2O3", "space_group": "R-3c", "property": "spin–orbit splittings at the band edges", "method": {"name": "r²SCAN with spin–orbit coupling", "program": "dft", "known_error": "In our tests on 11 semiconductors with no atom heavier than tellurium, r²SCAN's split-off energies were typically 5% under the measured ones (in Carrier and Wei, arXiv:cond-mat/0403409), while its gaps are usually too narrow, and its spin splittings have had only one test against measurement (Sakano et al., arXiv:1205.3005)."}, "notes": ["The bands, and so the gap, were made self-consistent with spin–orbit coupling, with no atom moved.", "The crystal has an inversion, which with time reversal keeps every level twofold, so no band's spins are split.", "Coordinates of k are in the reciprocal axes of the conventional cell."], "caution": "The crystal's structure or ground state is in some doubt; see the notes after the results.", "structure": {"cell": {"a": 6.012, "c": 14.412}, "sites": [["Pb", "6a", 0, 0, 0.25], ["Pb", "6b", 0, 0, 0], ["O", "18e", 0.4133, 0, 0.25]], "relaxed_in": "r²SCAN", "starting_structure": "a calculated one from the Open Quantum Materials Database"}, "values": {"r²SCAN_gap_without_the_coupling_eV": 0.83, "r²SCAN_gap_with_the_coupling_eV": 0.83, "valence_top_at": "near k = (0, 0.25, 1.42)", "conduction_bottom_at": "near k = (0.11, 0.11, 0)", "valence_spin_splitting_meV": 0, "valence_spin_splitting_coefficient_α_eV_Å": 0, "conduction_spin_splitting_meV": 0, "conduction_spin_splitting_coefficient_α_eV_Å": 0}, "ground_state": {"method": "r²SCAN", "program": "dft", "energy_above_hull_meV_per_atom": 77, "magnetic_order": "none"}, "notes_on_the_results": {"notes": ["Without the coupling, neither edge is a threefold level that lies clear of the other bands, so no split-off energy is given.", "The remaining notes are on the crystal's structure and ground state.", "Another structure of this formula, one from the Materials Project in space group P2_1/c, lies 69 meV per atom below the crystal.", "At its size, the gap in r²SCAN is typically 20 to 40% too narrow, by our tests, and can be under half the real one."]}, "run_times": {"this_property": ["r²SCAN+SOC single point with band energies (10 atoms, 98 k-points, with a search for the band edges over many further k-points): 8 s on 16 vCPUs (AMD EPYC)."]}}